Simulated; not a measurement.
{"series": "The resistivity of foreign atoms on the Si site of VSi2", "what_changes": "the foreign element", "about": "These values are gathered from the members' own records, and the series may have further members that aren't given here. A pair of members is compared in the methods that have both. The methods disagree on it if two put it in opposite orders, each by more than any stated margin, and it's otherwise too close to tell if one is within that margin. Signs are counted likewise. A percentage is null where the mean size is within the margin. Agreement between methods doesn't show that they're right.", "quantities": [{"quantity": "the added resistivity in the dilute limit, in µΩ·cm per at.%, as a mean over directions", "methods_and_checks": ["The cold residual resistivity of a lone relaxed defect, by plane-wave PAW DFT, with no spin–orbit coupling. This method passed its lab check on elemental metals. The main method differed from the measured residual resistivities of 67 solutes and vacancies, in 12 elemental metals, by 30% on average, where our limit for passing is 35%. The 6 vacancies were off by a factor of 1.6 on average (5 too high), and the 12 solutes in cobalt by a factor of 1.6 on average (11 too low). The worst was a magnetic solute, too low by a factor of 4.9 in r²SCAN, but within a quarter in three other functionals. The main method differed from 6 less certain values, among them Ru's only two, by a factor of 2.3 on average. We found no measurement for Rh, Ir or a compound."], "members": [{"note": "Defects add very much in this crystal, as they do in semimetals. The value is only the slope at vanishing concentration, with the pure, cold crystal's Fermi level. A whole at.% would shift and blur the bands, and may add far less, as it may at room temperature. ", "PBEsol": 34.4, "RPBE": 35.9, "LAK": 45.3}, {"note": "Defects add very much in this crystal, as they do in semimetals. The value is only the slope at vanishing concentration, with the pure, cold crystal's Fermi level. A whole at.% would shift and blur the bands, and may add far less, as it may at room temperature.", "PBEsol": 7.71, "RPBE": 7.76, "LAK": 9.55}, {"note": "Defects add very much in this crystal, as they do in semimetals. The value is only the slope at vanishing concentration, with the pure, cold crystal's Fermi level. A whole at.% would shift and blur the bands, and may add far less, as it may at room temperature.", "PBEsol": 14.0, "RPBE": 14.0, "LAK": 16.0}, {"note": "Defects add very much in this crystal, as they do in semimetals. The value is only the slope at vanishing concentration, with the pure, cold crystal's Fermi level. A whole at.% would shift and blur the bands, and may add far less, as it may at room temperature.", "PBEsol": 60.7, "RPBE": 63.0, "LAK": 75.0}, {"note": "Defects add very much in this crystal, as they do in semimetals. The value is only the slope at vanishing concentration, with the pure, cold crystal's Fermi level. A whole at.% would shift and blur the bands, and may add far less, as it may at room temperature.", "PBEsol": 59.8, "RPBE": 62.6, "LAK": 74.2}, {"note": "Defects add very much in this crystal, as they do in semimetals. The value is only the slope at vanishing concentration, with the pure, cold crystal's Fermi level. A whole at.% would shift and blur the bands, and may add far less, as it may at room temperature. Another form lies within 0.04 eV, and may be the real one.", "PBEsol": 59.9, "RPBE": 62.2, "LAK": 71.0}, {"note": "Defects add very much in this crystal, as they do in semimetals. The value is only the slope at vanishing concentration, with the pure, cold crystal's Fermi level. A whole at.% would shift and blur the bands, and may add far less, as it may at room temperature.", "PBEsol": 8.01, "RPBE": 8.17, "LAK": 9.72}, {"note": "Defects add very much in this crystal, as they do in semimetals. The value is only the slope at vanishing concentration, with the pure, cold crystal's Fermi level. A whole at.% would shift and blur the bands, and may add far less, as it may at room temperature.", "PBEsol": 6.1, "RPBE": 6.2, "LAK": 6.73}, {"note": "Defects add very much in this crystal, as they do in semimetals. The value is only the slope at vanishing concentration, with the pure, cold crystal's Fermi level. A whole at.% would shift and blur the bands, and may add far less, as it may at room temperature.", "PBEsol": 38.5, "RPBE": 40.4, "LAK": 44.2}, {"note": "Defects add very much in this crystal, as they do in semimetals. The value is only the slope at vanishing concentration, with the pure, cold crystal's Fermi level. A whole at.% would shift and blur the bands, and may add far less, as it may at room temperature.", "PBEsol": 44.4, "RPBE": 44.6, "LAK": 48.2}, {"note": "Defects add very much in this crystal, as they do in semimetals. The value is only the slope at vanishing concentration, with the pure, cold crystal's Fermi level. A whole at.% would shift and blur the bands, and may add far less, as it may at room temperature. It has a moment only in r²SCAN and RPBE, and r²SCAN tends to overstate metals' moments.", "PBEsol": 66.5, "RPBE": 65.3}, {"note": "Defects add very much in this crystal, as they do in semimetals. The value is only the slope at vanishing concentration, with the pure, cold crystal's Fermi level. A whole at.% would shift and blur the bands, and may add far less, as it may at room temperature.", "PBEsol": 48.7, "RPBE": 50.2, "LAK": 59.6}, {"note": "Defects add very much in this crystal, as they do in semimetals. The value is only the slope at vanishing concentration, with the pure, cold crystal's Fermi level. A whole at.% would shift and blur the bands, and may add far less, as it may at room temperature.", "PBEsol": 33.8, "RPBE": 34.8, "LAK": 43.0}, {"note": "Defects add very much in this crystal, as they do in semimetals. The value is only the slope at vanishing concentration, with the pure, cold crystal's Fermi level. A whole at.% would shift and blur the bands, and may add far less, as it may at room temperature.", "PBEsol": 1.97, "RPBE": 1.91, "LAK": 2.31}, {"note": "Defects add very much in this crystal, as they do in semimetals. The value is only the slope at vanishing concentration, with the pure, cold crystal's Fermi level. A whole at.% would shift and blur the bands, and may add far less, as it may at room temperature.", "PBEsol": 63.4, "RPBE": 65.2, "LAK": 76.5}]}]}